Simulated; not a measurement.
{"formula": "U(BH4)4", "space_group": "Cmcm", "property": "electric field gradients and quadrupole couplings", "method": {"name": "r²SCAN+rVV10", "program": "dft", "known_error": "In our tests on 74 crystals, none a known magnet or with a U, 83 quadrupole couplings lay typically 10% from the measured ones, but small ones can be far off, and in four salts with nearly degenerate d orbitals Fe's Mössbauer splittings were mostly 1.6 to 3 times too large."}, "notes": ["The gradients are for atoms at rest. Vzz is the tensor's principal value of largest size. A coupling is the size of eQVzz/h, for the isotope's tabulated quadrupole moment Q (Stone, IAEA, INDC(NDS)-0833, 2021). A site's number counts its element's sites in the structure's order.", "Spin–orbit coupling is left out, which can move the gradients at and beside U. In our tests it moved some heavy elements' by next to nothing, and Bi's in Bi₂Se₃ by over half.", "The gradients are those of the magnetic state, whose order, uneven filling of the orbitals or slight distortion can give a site a gradient or an asymmetry that the structure's symmetry forbids. Where it makes a site's atoms differ, the largest is given. An NQR line leaves out the hyperfine field of that order, which would split it.", "Our tests had no ²H.", "The remaining notes are on the crystal's structure and ground state.", "A real form can lie above another if it is made at high pressure or temperature. DFT can also misrank two forms, as r²SCAN puts rutile above anatase, and hcp Co above bcc.", "A partly filled 5f shell has several states in r²SCAN, and a calculation can end in one that is up to 0.1 eV per atom above the lowest, with another gap and another ranking of the magnetic orders.", "The ground state's moments on uranium are the spins alone, without the orbital moments that spin–orbit coupling brings. The real moments on uranium, and their order, may be quite different, or they may vanish.", "r²SCAN puts the filled 5f levels of uranium too high and the empty ones too low, so the real gap may be much wider than r²SCAN's.", "r²SCAN+rVV10 can choose the wrong magnetic order, or give one to a crystal that really has none."], "caution": "Some of these results are doubtful; see the notes after them.", "values": {"sites": {"U": {"Vzz_1e21_V_per_m2": null}, "B1": {"Vzz_1e21_V_per_m2": -1.38, "asymmetry": 0.08, "Vzz_axis": "towards a neighbouring H", "isotope": "11B", "quadrupole_coupling_size_MHz": 1.35, "highest_NQR_line_MHz": 0.677}, "B2": {"Vzz_1e21_V_per_m2": 0.35, "asymmetry": 0.11, "Vzz_axis": "at 82° to the line to its nearest atom, an H", "isotope": "11B", "quadrupole_coupling_size_MHz": 0.344, "highest_NQR_line_MHz": 0.172}, "H1": {"Vzz_1e21_V_per_m2": 2.02, "asymmetry": 0.0, "isotope": "2H", "quadrupole_coupling_size_MHz": 0.14, "highest_NQR_line_MHz": 0.105}, "H2": {"Vzz_1e21_V_per_m2": 1.56, "asymmetry": 0.28, "isotope": "2H", "quadrupole_coupling_size_MHz": 0.107, "highest_NQR_line_MHz": 0.088}, "H3": {"Vzz_1e21_V_per_m2": 1.65, "asymmetry": 0.29, "isotope": "2H", "quadrupole_coupling_size_MHz": 0.114, "highest_NQR_line_MHz": 0.094}, "H4": {"Vzz_1e21_V_per_m2": 1.69, "asymmetry": 0.24, "isotope": "2H", "quadrupole_coupling_size_MHz": 0.117, "highest_NQR_line_MHz": 0.095}, "H5": {"Vzz_1e21_V_per_m2": 1.53, "asymmetry": 0.27, "isotope": "2H", "quadrupole_coupling_size_MHz": 0.105, "highest_NQR_line_MHz": 0.086}, "H6": {"Vzz_1e21_V_per_m2": 1.71, "asymmetry": 0.19, "isotope": "2H", "quadrupole_coupling_size_MHz": 0.118, "highest_NQR_line_MHz": 0.095}}}, "structure": {"cell": {"a": 7.883, "b": 7.794, "c": 11.596}, "sites": [["U", "4c", 0, 0.1954, 0.25], ["B", "8f", 0, 0.2648, 0.0392], ["B", "8g", 0.2135, 0.9046, 0.25], ["H", "8f", 0, 0.3014, 0.5606], ["H", "8f", 0, 0.3913, 0.104], ["H", "8g", 0.1375, 0.4531, 0.25], ["H", "8g", 0.2024, 0.7474, 0.25], ["H", "16h", 0.1266, 0.182, 0.0707], ["H", "16h", 0.1475, 0.0405, 0.662]], "relaxed_in": "r²SCAN+rVV10", "starting_structure": "a calculated one from the Materials Project"}, "ground_state": {"method": "r²SCAN+rVV10", "program": "dft", "energy_above_hull_meV_per_atom": 7, "magnetic_order": "ferromagnetic", "kind_of_order_is_decided_in_this_method": false}, "notes_on_the_results": {"notes": ["In 10²¹ V/m², Vzz comes out as −16.6 (asymmetry 0.99) at U. That isn't given as a value, since the f shell may be partly filled, and this calculation can't be relied on for which of its orbitals are filled.", "By Löwdin's projections, B1's p orbital along the axis of Vzz holds 1.04 electrons, and the two across it 0.77 each on average; B2's p orbital along the axis of Vzz holds 0.82 electrons, and the two across it 0.90 each on average. These counts move charge from anions to cations, so they compare only between sites with like neighbours, and to about 0.03 electron. In our tests such counts followed large changes of a gradient, but not always those of about 10%.", "Where the asymmetry is near 1, Vzz's sign and axis say little.", "The remaining notes are on the crystal's structure and ground state.", "The crystal lies 7 meV per atom above another structure of this formula, one from the Materials Project in space group P4_32_12.", "The magnetic order is undecided, since the lowest states are too close to rank with confidence."]}, "run_times": {"this_property": ["r²SCAN+rVV10 single point with electric field gradients (42 atoms, 100 k-points, spin-polarised): 23 s on 16 vCPUs (AMD EPYC).", "r²SCAN+rVV10 single point (42 atoms, 100 k-points, spin-polarised): 23 s on 16 vCPUs (AMD EPYC).", "Together these used 12 vCPU-minutes."]}}